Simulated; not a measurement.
{"step": "HfH(cyclo[CCHCHCHCH])Cl* → HfHCl* + cyclo[CCHCHCHCH]*", "face": "HfN(100)", "about": "Part of a network of reactions for the thermal atomic layer deposition of HfN on itself. The slab was cut from the crystal at rev-vdW-DF2's lattice (a = 4.529 Å), and is 6.9 Å thick, with its lowest 50% of atoms held and Hf and N outermost. In rev-vdW-DF2 it had the lowest surface energy of 6 endings with the film's own formula, of 6 low-index faces that aren't polar, each in its smallest cell. In rev-vdW-DF2's tests of this slab with Cl, CO and an adatom, a finer k-mesh than the energies' moved an energy of adsorption by up to 0.02 eV (1.1%), a wider cell (where the site was the same) by 0.01 eV (0.6%), and more held layers by 0.07 eV (3.0%), where the percentages are of those energies' mean size. Its low work function can bring the program's warning of density in the vacuum, but 7.5 Å more vacuum moved the energies of NH₃, NH₂ and Br by at most 0.001 eV (0.1% of their binding). Vibrations are taken on a rigid slab, so by the reduced mass the stretch of a bond to one of its N, other than H's, can be a quarter or more too low.", "method": "Plane-wave PAW DFT in our DFT code. rev-vdW-DF2 made the structures and vibrations, from starts that learned potentials proposed, and r²SCAN+rVV10, optB88-vdW and RPBE are single points on those structures. optB88-vdW is close kin to rev-vdW-DF2, so their agreement shows little, and RPBE has no dispersion, so it binds large fragments too weakly. A star marks what is adsorbed. Each fragment is alone in its cell on a clean face, where a film that grows is crowded and rough. Energies are electronic, with no zero-point energy unless they say so. The slab is Hf40N40, with its lowest 40 atoms held, in a cell of 1.03 nm² by 25 Å, with a dipole correction. Its k-mesh is 2×2 shifted for structures and 3×3 for energies, which are extrapolated from a Gaussian smearing of 0.2 eV. Each energy had a search for lower electronic states. rev-vdW-DF2's also tested for a magnet, and the other methods have spin only where it found one. Wavenumbers are with the slab held still, so by the reduced mass the stretch of a bond to one of its atoms is too low, by up to about half where that atom is much the lighter. Reactants and products are each at their lowest found, and apart, from runs that aren't among those timed here. Atoms count as bonded within 1.22 times the sum of their covalent radii plus 0.1 Å, and hollows of different stacking aren't told apart.", "search": "The learned potential PET-MAD began 32 scans, and refined the lowest. Another learned potential climbed from 32 copies of the lowest tops. DFT tried 3 of the lowest paths, and a lower one may exist. Moves between sites and conformers are taken to be faster than the step. One calculator jumped between all these structures, which is the likely cause of any warning on its trajectory's energy.", "known_errors": ["Against 15 barriers of small molecules on Ru, Rh, Ir and NiAl, derived from measurements (three are those of functionals that match molecular beams, one of them RPBE), the mean absolute error was 0.41 eV (46% of the mean size) in rev-vdW-DF2, 0.50 (55%) in r²SCAN+rVV10, 0.35 (39%) in optB88-vdW and 0.16 (18%) in RPBE. On average rev-vdW-DF2 put the 7 from the gas 0.56 eV (77%) too low, the 5 splittings on the surface 0.29 eV (31%) too low and the 3 recombinations 0.28 eV (22%) too high. In rev-vdW-DF2, 29 differences between them of over 0.2 eV (0.87 on average) were 58% off, and 86% had the right sign. So rev-vdW-DF2 missed our pass mark (0.2 eV and 25%, with differences under 50% off and 85% right in sign). RPBE met it. Trends between faces are barely tested. No measured case had a halogen, a precursor or a large ligand, or was on Mo or a silicide.", "In all 26 whole reactions that were checked against tabulated enthalpies (of metal halides, carbonyls and RuO₄), all four methods put the way from the gaseous precursor to the film too far uphill, by a mean 1.6 to 1.9 eV a molecule (47% to 57% of the mean size). Their spread doesn't show this error, and how it's shared among the steps is unknown.", "A random 162 steps were searched again on PET-MAD alone, about three times as hard and from another seed. In rev-vdW-DF2 its top was over 0.1 eV lower (about 14% of a typical barrier) in 24, and that much higher in 11. Only 10 of the lower ones were converged saddles that lead to the products, and those were at most 0.5 eV lower.", "As a test of the program alone, VASP made r²SCAN+rVV10 single points on the same structures for 1099 steps of smaller fragments without spin. Its barriers differed from our DFT code's by a mean 0.004 eV (0.6% of their mean size), and by at most 0.03."], "outcome": "The top is a saddle that was converged on DFT's forces, with a negative curvature along its mode. DFT relaxations from its two sides gave the structures before and after it. Those could stop at 0.05 eV/Å, so either may be a shelf and no true minimum. It's the highest point of a path of several stages, not all of which DFT followed.", "top_above_the_reactants_eV": {"rev-vdW-DF2": 2.12, "r²SCAN+rVV10": 2.07, "optB88-vdW": 2.0, "RPBE": 2.48, "range": "0.48 eV, 22% of their mean size (0.12 eV without RPBE)"}, "reaction_energy_eV": {"rev-vdW-DF2": 1.58, "r²SCAN+rVV10": 1.51, "optB88-vdW": 1.45, "RPBE": 1.78, "range": "0.33 eV, 21% of their mean size (0.13 eV without RPBE)", "signs": "agree"}, "rates": {"about": "By transition-state theory, at kT/h over the highest in free energy of the top and the two sides, with no tunnelling, diffusion or count of equivalent paths. Where two fragments meet, a constant is per site, and is to be multiplied by both coverages. The adsorbate's atoms vibrate harmonically on a rigid slab, with imaginary modes and those under 50 cm⁻¹ raised to that, which understates the entropy of what is loosely bound.", "°C": [200, 300, 400], "forward": {"rev-vdW-DF2_zero_point_change_to_the_top_eV": -0.1, "rev-vdW-DF2_prefactor_over_the_top_at_300_°C_per_s": "4.0e+12", "log10_rate_constant_per_s": {"rev-vdW-DF2": [-9.0, -5.2, -2.5], "r²SCAN+rVV10": [-8.5, -4.7, -2.1], "optB88-vdW": [-7.7, -4.1, -1.5], "RPBE": [-12.8, -8.3, -5.2], "range": [5.1, 4.2, 3.7], "range_without_RPBE": [1.3, 1.1, 1.0]}}, "backward": {"rev-vdW-DF2_zero_point_change_to_the_top_eV": -0.02, "rev-vdW-DF2_prefactor_over_the_top_at_300_°C_per_s": "1.8e+12", "log10_rate_constant_per_s": {"rev-vdW-DF2": [6.7, 7.7, 8.4], "r²SCAN+rVV10": [6.5, 7.5, 8.2], "optB88-vdW": [6.6, 7.6, 8.3], "RPBE": [5.0, 6.3, 7.2], "range": [1.7, 1.4, 1.2], "range_without_RPBE": [0.2, 0.2, 0.2]}}}, "in_rev-vdW-DF2": {"apart": {"HfH(cyclo[CCHCHCHCH])Cl*": "Hf to 4 Hf and 1 N; C to 1 Hf; Cl to 1 Hf; H to 1 Hf", "HfHCl*": "Hf to 4 Hf and 1 N; Cl to 1 Hf; H to 1 Hf", "cyclo[CCHCHCHCH]*": "C to 1 Hf (×3)"}, "along_the_path": {"before": {"eV_against_the_top_on_the_structures_mesh": -1.23, "parting_Hf1–C2_Å": 2.25, "bonded": "Hf to 4 Hf and 1 N; C to 1 Hf; Cl to 1 Hf; H to 1 Hf"}, "top": {"eV_against_the_top_on_the_structures_mesh": 0.0, "parting_Hf1–C2_Å": 4.24, "bonded": "Hf to 4 Hf and 1 N; C to 2 Hf (×2); C to 1 Hf (×3); Cl to 1 Hf; H to 1 Hf"}, "after": {"eV_against_the_top_on_the_structures_mesh": -0.34, "parting_Hf1–C2_Å": 5.09, "bonded": "Hf to 4 Hf and 1 N; C to 1 Hf (×3); Cl to 1 Hf; H to 1 Hf"}}, "at_the_top": {"bonds_to_the_slab_Å": {"Hf1–N(s)": [2.08], "Hf1–Hf(s)": [3.01, 3.07, 3.09, 3.16], "C2–Hf(s)": [2.38, 2.72], "C3–Hf(s)": [2.63, 2.83], "C5–Hf(s)": [2.68], "C7–Hf(s)": [2.72], "C9–Hf(s)": [2.6], "Cl11–Hf(s)": [2.67], "H12–Hf(s)": [2.03]}, "own_bonds_Å": {"C2–C3": 1.45, "C3–C5": 1.43, "C5–C7": 1.43, "C2–C9": 1.44, "C7–C9": 1.43, "Hf1–Cl11": 2.47, "Hf1–H12": 1.99}, "bader_charge_e": -1.57, "bader_charges_e": {"Hf1": 1.04, "C2": -0.46, "C3": -0.23, "C5": -0.2, "C7": -0.21, "C9": -0.21, "Cl11": -0.73}, "work_function_eV": {"clean": 2.87, "with_it": 3.58}, "d_band_centre_of_the_bonded_atoms_when_clean_eV": 1.44, "largest_move_of_a_slab_atom_Å": 0.28, "wavenumbers_cm-1": "47i 70 80 91 109 137 154 161 223 257 277 312 509 572 617 696 714 757 776 797 826 969 985 1021 1059 1086 1112 1239 1299 1306 1339 1363 2892 3021 3039 3057", "structure_Å": "Hf1 0.00 0.00 2.02; C2 -1.03 -4.11 2.08; C3 -1.66 -5.40 2.25; H4 -1.14 -6.36 2.35; C5 -3.07 -5.26 2.46; H6 -3.74 -6.03 2.85; C7 -3.35 -3.85 2.47; H8 -4.27 -3.42 2.88; C9 -2.10 -3.18 2.30; H10 -1.99 -2.09 2.42; Cl11 2.13 -1.10 2.63; H12 -1.83 0.77 1.99; Hf(s) -2.14 0.88 -0.02; Hf(s) -1.10 -2.25 0.09; Hf(s) 0.98 1.96 -0.03; Hf(s) 1.97 -1.15 -0.03; N(s) -0.10 -0.13 -0.05; Hf(s) -0.14 -5.13 0.12; Hf(s) -3.11 -6.18 -0.06; Hf(s) -4.11 -3.19 -0.06"}}, "run_times": ["a search for a fragment's poses with the learned potential PET-MAD (92 atoms): 1,113 s on 16 vCPUs (Intel Xeon).", "a search for a step's saddles with the learned potential PET-MAD (92 atoms): 1,062 s on 16 vCPUs (AMD EPYC).", "rev-vdW-DF2 search for a saddle and its ends in our DFT code, with the learned potential PET-MAD choosing the steps, 2 runs (92 atoms): 850 to 1,217 s each on 16 vCPUs (AMD EPYC, Intel Xeon).", "rev-vdW-DF2 relaxation of a slab in our DFT code (80 atoms): 41 s on 16 vCPUs (AMD EPYC).", "rev-vdW-DF2 single point on a slab in our DFT code, with a search for lower electronic states, 3 runs (80 to 92 atoms): 50 to 641 s each on 16 vCPUs (AMD EPYC, Intel Xeon).", "r²SCAN+rVV10 single point on a slab in our DFT code, with a search for lower electronic states, 2 runs (80 to 92 atoms): 185 to 595 s each on 16 vCPUs (AMD EPYC, Intel Xeon).", "optB88-vdW single point on a slab in our DFT code, with a search for lower electronic states, 2 runs (80 to 92 atoms): 68 to 179 s each on 16 vCPUs (AMD EPYC, Intel Xeon).", "RPBE single point on a slab in our DFT code, with a search for lower electronic states, 2 runs (80 to 92 atoms): 60 to 73 s each on 16 vCPUs (AMD EPYC).", "searches for saddles and their ends with a learned potential, and not DFT (92 atoms): 11 s on one shared H100.", "rev-vdW-DF2 force constants of an adsorbate by finite differences in our DFT code, 2 runs (92 atoms): 636 to 945 s each on 16 vCPUs (AMD EPYC, Intel Xeon)."]}